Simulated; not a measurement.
{"material": "SrHf₀.₅Ti₀.₅O₃/PbHfO₃ on PrScO₃(001)", "family": "junctions of perovskite oxides", "design": {"substrate": "PrScO3", "face": "001", "first": "SrHf0.5Ti0.5O3", "second": "PbHfO3"}, "junction": "SrHf₀.₅Ti₀.₅O₃/PbHfO₃ on PrScO₃(001)", "structure": "perovskite", "substrate": "PrScO₃", "face": "(001)", "method": {"program": "dft", "version": "0.2.0 for most permittivities and relaxations of superlattices", "settings": "PAW at 520 eV. Each layer is relaxed in r²SCAN as a strained bulk crystal. Its band edges are those of a dielectric-dependent hybrid, which is PBE0 with its share of exact exchange set once to the inverse of the layer's electronic permittivity in r²SCAN. r²SCAN adds the shifts from a finer k-mesh and from spin–orbit coupling. The potentials at the atoms of an r²SCAN superlattice line up the two layers, whose middles are held while the interfaces relax, and the barriers are the mean of its two interfaces'."}, "check_against_measurements": {"summary": "The barrier for holes was compared with five measured junctions (Schafranek et al., 2011; Treske et al., 2015; Baniecki et al., 2017; Kim et al., 2019; Hoffmann et al., 2026), which are too few for a verdict. Two of the five are photoemission values that their authors think 0.3 and 0.4 eV too small, and two more junctions were left out since laboratories disagree. Its mean error was 0.58 eV in a value, more than the measured values' mean size of 0.34 eV, and 0.43 eV in a change between two junctions, which beats predicting no change (0.73 eV) only through one of the five. Two barriers calculated as 1.1 eV were measured as 0.16 and 0.30 eV, and one calculated as −0.54 eV as 0.15 eV. HSE06, which hadn't been chosen beforehand, did better on the same five, with 0.37 eV in a value and 0.16 eV in a change. The barrier for electrons did worse than predicting no change, with a mean error of 1.2 eV on six junctions, whose values were derived from valence offsets and gaps, or from tunnelling fits that their authors call underestimates (Kim et al., 2017 and 2019; Cho et al., 2021). Alloys and the gaps are unchecked.", "properties": {"barrier for holes": {"bar": "missed, with too few cases, an error in a change of 0.43 eV, against a bar of 0.35 and 0.73 for predicting no change, and an error in a value of 0.58 eV, against a bar of 0.17", "least_change_taken_as_resolved": "0.75 eV"}}, "failed": {"barrier for electrons": "an error in a change of 0.83 eV, against a bar of 0.13 and 0.27 for predicting no change"}}, "warnings": "An alloy is one small ordered cell, the interfaces are undoped, and the atoms don't vibrate. Whether a layer could be grown, or would relax its strain, separate or take another structure, is untested. Each bulk layer keeps a centre of inversion, so a ferroelectric is calculated unpolarised. The superlattice's free planes can polarise. In five junctions with a titanate, barring their moves in the plane changed the r²SCAN line-up by up to 0.05 eV. Relaxed in the DFT code's r²SCAN, eleven alloys' lattice constants lay from 0.1% below to 0.8% above the interpolated ones, so an alloy's strains can be out by that much. Two B cations in equal amounts are in rock-salt order, whose gap may be far from a random alloy's. The layers share an AO plane at one interface and a BO₂ plane at the other, and the barriers are the mean of the two. Those planes leave no charge even where the cations' valences differ, so any electron gas is left out.", "definitions": "The barrier for electrons is the second layer's conduction edge less the first's, and that for holes is the first's valence edge less the second's. Of the four methods, the last is the result, and the only one that the check against measurements speaks of. The substrate only sets the lattice in the plane. Strain is positive under tension, against a lattice that in an alloy is interpolated linearly between calculated ones.", "barriers_from_the_first_layer_into_the_second_eV": {"r²SCAN": {"electrons": 0.491, "holes": -0.548}, "HSE06": {"electrons": 0.192, "holes": -0.815}, "dielectric-dependent hybrid": {"electrons": 0.113, "holes": -0.955}, "that hybrid with spin–orbit coupling": {"electrons": -0.246, "holes": -0.95}}, "calculated_alignment": "straddling (type I)", "layers": [{"material": "SrHf₀.₅Ti₀.₅O₃", "is_an_ordered_model_of_an_alloy": true, "strains_along_the_cell_vectors_in_the_plane_percent": [0.99, 0.99], "principal_strains_in_the_plane_percent": [0.99, 0.99], "strain_along_the_growth_percent": -0.7, "mean_bonds_A": {"Hf–O": 2.076, "Ti–O": 1.973}, "mean_B_O_B_angles_degrees": {"in the plane": 166.5, "across the plane": 162.0}, "electronic_permittivity_r2scan": 4.75, "share_of_exact_exchange": 0.21, "orbitals_of_the_edges_r2scan": {"valence": {"O 2p": 0.998}, "conduction": {"O 2p": 0.032, "Hf 5d": 0.226, "Ti 3d": 0.741}}, "gap_eV": {"r²SCAN": 3.13, "HSE06": 4.257, "dielectric-dependent hybrid": 4.631, "that hybrid with spin–orbit coupling": 4.62}, "structure_before_relaxing_A": {"symbols": ["O", "O", "O", "O", "O", "O", "O", "O", "O", "O", "O", "O", "Hf", "Ti", "Ti", "Hf", "Sr", "Sr", "Sr", "Sr"], "cell": [[5.708, 0.0, 0.0], [0.0, 5.708, 0.0], [0.0, 0.0, 7.945857]], "positions": [[1.2843, 1.5697, -0.19865], [4.1383, 1.2843, 0.19865], [1.5697, 4.4237, -0.19865], [4.4237, 4.1383, 0.19865], [0.285395, 0.0, 1.986464], [2.568605, 2.854, 1.986464], [1.2843, 1.5697, 4.171578], [4.1383, 1.2843, 3.774279], [1.5697, 4.4237, 4.171578], [4.4237, 4.1383, 3.774279], [-0.285395, 0.0, 5.959392], [3.139395, 2.854, 5.959392], [0.0, 0.0, 0.0], [2.854, 2.854, 0.0], [0.0, 0.0, 3.972928], [2.854, 2.854, 3.972928], [2.854, 0.0, 1.986464], [0.0, 2.854, 1.986464], [2.854, 0.0, 5.959392], [0.0, 2.854, 5.959392]]}, "structure_after_relaxing_A": {"symbols": ["O", "O", "O", "O", "O", "O", "O", "O", "O", "O", "O", "O", "Hf", "Ti", "Ti", "Hf", "Sr", "Sr", "Sr", "Sr"], "cell": [[5.708, 0.0, 0.0], [0.0, 5.708, 0.0], [-0.00718, 0.0, 7.936782]], "positions": [[1.403089, 1.515288, 7.711006], [4.189686, 1.406038, 0.22649], [1.511133, 4.301962, 7.710292], [4.297731, 4.192712, 0.225776], [0.311717, 0.019805, 2.040433], [2.538693, 2.873805, 1.927957], [1.332096, 1.447962, 4.19488], [4.260679, 1.338712, 3.742615], [1.440141, 4.369288, 4.194167], [4.368723, 4.260038, 3.741901], [5.389103, -0.019805, 5.896348], [3.162127, 2.834195, 6.008824], [-0.0, 0.0, -0.0], [2.854, 2.854, -0.0], [-0.00359, 0.0, 3.968391], [2.85041, 2.854, 3.968391], [2.870323, -0.04257, 1.982331], [-0.019913, 2.81143, 1.98606], [2.830497, 0.04257, 5.954451], [0.012733, 2.89657, 5.950721]]}}, {"material": "PbHfO₃", "is_an_ordered_model_of_an_alloy": false, "strains_along_the_cell_vectors_in_the_plane_percent": [-1.82, -1.82], "principal_strains_in_the_plane_percent": [-1.82, -1.82], "strain_along_the_growth_percent": 1.6, "mean_bonds_A": {"Hf–O": 2.079}, "mean_B_O_B_angles_degrees": {"in the plane": 156.3, "across the plane": 162.6}, "electronic_permittivity_r2scan": 5.79, "share_of_exact_exchange": 0.173, "orbitals_of_the_edges_r2scan": {"valence": {"O 2p": 0.755, "Pb 6s": 0.237}, "conduction": {"O 2s": 0.151, "O 2p": 0.083, "Hf 5s": 0.01, "Hf 6s": 0.006, "Hf 5d": 0.049, "Pb 6p": 0.699}}, "gap_eV": {"r²SCAN": 3.073, "HSE06": 3.633, "dielectric-dependent hybrid": 3.789, "that hybrid with spin–orbit coupling": 3.424}, "structure_before_relaxing_A": {"symbols": ["O", "O", "O", "O", "O", "O", "O", "O", "O", "O", "O", "O", "Hf", "Hf", "Hf", "Hf", "Pb", "Pb", "Pb", "Pb"], "cell": [[5.708, 0.0, 0.0], [0.0, 5.708, 0.0], [0.0, 0.0, 8.313274]], "positions": [[1.2843, 1.5697, -0.207838], [4.1383, 1.2843, 0.207838], [1.5697, 4.4237, -0.207838], [4.4237, 4.1383, 0.207838], [0.285392, 0.0, 2.078319], [2.568608, 2.854, 2.078319], [1.2843, 1.5697, 4.364475], [4.1383, 1.2843, 3.948799], [1.5697, 4.4237, 4.364475], [4.4237, 4.1383, 3.948799], [-0.285392, 0.0, 6.234956], [3.139392, 2.854, 6.234956], [0.0, 0.0, 0.0], [2.854, 2.854, 0.0], [0.0, 0.0, 4.156637], [2.854, 2.854, 4.156637], [2.854, 0.0, 2.078319], [0.0, 2.854, 2.078319], [2.854, 0.0, 6.234956], [0.0, 2.854, 6.234956]]}, "structure_after_relaxing_A": {"symbols": ["O", "O", "O", "O", "O", "O", "O", "O", "O", "O", "O", "O", "Hf", "Hf", "Hf", "Hf", "Pb", "Pb", "Pb", "Pb"], "cell": [[5.708, 0.0, 0.0], [0.0, 5.708, 0.0], [0.0, 0.0, 8.353467]], "positions": [[1.172421, 1.680335, 8.130644], [4.026421, 1.173665, 0.222823], [1.681579, 4.534335, 8.130644], [4.535579, 4.027665, 0.222823], [0.316611, 0.039615, 2.088367], [2.537389, 2.893615, 2.088367], [1.172421, 1.680335, 4.399557], [4.026421, 1.173665, 3.95391], [1.681579, 4.534335, 4.399557], [4.535579, 4.027665, 3.95391], [5.391389, -0.039615, 6.2651], [3.170611, 2.814385, 6.2651], [0.0, 0.0, -0.0], [2.854, 2.854, -0.0], [0.0, 0.0, 4.176734], [2.854, 2.854, 4.176734], [2.844418, -0.08499, 2.088367], [0.009582, 2.76901, 2.088367], [2.863582, 0.08499, 6.2651], [-0.009582, 2.93899, 6.2651]]}}], "superlattice": {"thicknesses_A": {"PbHfO₃": 23.0, "SrHf₀.₅Ti₀.₅O₃": 25.8}, "atoms_held": [1, 3, 6, 8, 11, 14, 17, 20, 23, 26, 29, 31, 34, 36, 39, 42, 45, 48, 51, 53, 56, 59, 63, 66, 70, 73, 76, 79, 82, 85, 89, 92, 95, 98, 102, 105, 108, 111, 115, 118], "structure_before_relaxing_A": {"symbols": ["O", "O", "O", "O", "O", "O", "O", "O", "O", "O", "O", "O", "O", "O", "O", "O", "O", "O", "O", "O", "O", "O", "O", "O", "O", "O", "O", "O", "O", "O", "O", "O", "O", "Hf", "Hf", "Hf", "Hf", "Hf", "Hf", "Hf", "Hf", "Hf", "Hf", "Hf", "Pb", "Pb", "Pb", "Pb", "Pb", "Pb", "Pb", "Pb", "Pb", "Pb", "Pb", "O", "O", "O", "O", "O", "O", "O", "O", "O", "O", "O", "O", "O", "O", "O", "O", "O", "O", "O", "O", "O", "O", "O", "O", "O", "O", "O", "O", "O", "O", "O", "O", "O", "O", "O", "O", "O", "O", "O", "Hf", "Hf", "Hf", "Ti", "Ti", "Ti", "Ti", "Ti", "Ti", "Ti", "Hf", "Hf", "Hf", "Sr", "Sr", "Sr", "Sr", "Sr", "Sr", "Sr", "Sr", "Sr", "Sr", "Sr", "Sr", "Sr"], "cell": [[5.708, 0.0, 0.0], [0.0, 5.708, 0.0], [-0.023335, 0.0, 48.766576]], "positions": [[1.149086, 1.680335, 48.543753], [1.172421, 1.680335, 8.130644], [1.172421, 1.680335, 16.484111], [4.026421, 1.173665, 8.57629], [4.026421, 1.173665, 16.929757], [1.658244, 4.534335, 48.543753], [1.681579, 4.534335, 8.130644], [1.681579, 4.534335, 16.484111], [4.535579, 4.027665, 8.57629], [4.535579, 4.027665, 16.929757], [0.316611, 0.039615, 2.088367], [0.316611, 0.039615, 10.441834], [0.316611, 0.039615, 18.795301], [2.537389, 2.893615, 2.088367], [2.537389, 2.893615, 10.441834], [2.537389, 2.893615, 18.795301], [1.172421, 1.680335, 4.399557], [1.172421, 1.680335, 12.753024], [1.172421, 1.680335, 21.106491], [4.026421, 1.173665, 3.95391], [4.026421, 1.173665, 12.307377], [4.026421, 1.173665, 20.660844], [1.681579, 4.534335, 4.399557], [1.681579, 4.534335, 12.753024], [1.681579, 4.534335, 21.106491], [4.535579, 4.027665, 3.95391], [4.535579, 4.027665, 12.307377], [4.535579, 4.027665, 20.660844], [5.391389, 5.668385, 6.2651], [5.391389, 5.668385, 14.618567], [3.170611, 2.814385, 6.2651], [3.170611, 2.814385, 14.618567], [3.170611, 2.814385, 22.972034], [0.0, 0.0, -0.0], [0.0, 0.0, 8.353467], [0.0, 0.0, 16.706934], [2.854, 2.854, 8.353467], [2.854, 2.854, 16.706934], [0.0, 0.0, 4.176734], [0.0, 0.0, 12.530201], [0.0, 0.0, 20.883668], [2.854, 2.854, 4.176734], [2.854, 2.854, 12.530201], [2.854, 2.854, 20.883668], [2.844418, 5.62301, 2.088367], [2.844418, 5.62301, 10.441834], [2.844418, 5.62301, 18.795301], [0.009582, 2.76901, 2.088367], [0.009582, 2.76901, 10.441834], [0.009582, 2.76901, 18.795301], [2.863582, 0.08499, 6.2651], [2.863582, 0.08499, 14.618567], [5.698418, 2.93899, 6.2651], [5.698418, 2.93899, 14.618567], [-0.009582, 2.93899, 22.972034], [1.408474, 1.515288, 24.730454], [1.401294, 1.515288, 32.667236], [1.394114, 1.515288, 40.604018], [4.187891, 1.406038, 25.18272], [4.180711, 1.406038, 33.119502], [4.173531, 1.406038, 41.056284], [4.189686, 1.406038, 0.22649], [1.516518, 4.301962, 24.72974], [1.509338, 4.301962, 32.666522], [1.502158, 4.301962, 40.603304], [4.295936, 4.192712, 25.182006], [4.288756, 4.192712, 33.118788], [4.281576, 4.192712, 41.05557], [4.297731, 4.192712, 0.225776], [0.309922, 0.019805, 26.996663], [0.302742, 0.019805, 34.933445], [0.295562, 0.019805, 42.870227], [2.536898, 2.873805, 26.884187], [2.529718, 2.873805, 34.820969], [2.522538, 2.873805, 42.757751], [1.330301, 1.447962, 29.15111], [1.323121, 1.447962, 37.087892], [1.315941, 1.447962, 45.024674], [4.258884, 1.338712, 28.698845], [4.251704, 1.338712, 36.635627], [4.244524, 1.338712, 44.572409], [1.438346, 4.369288, 29.150397], [1.431166, 4.369288, 37.087179], [1.423986, 4.369288, 45.023961], [4.366928, 4.260038, 28.698131], [4.359748, 4.260038, 36.634913], [4.352568, 4.260038, 44.571695], [5.394488, 5.688195, 22.915796], [5.387308, 5.688195, 30.852578], [5.380128, 5.688195, 38.78936], [5.372948, 5.688195, 46.726142], [3.160332, 2.834195, 30.965054], [3.153152, 2.834195, 38.901836], [3.145972, 2.834195, 46.838618], [-0.001795, 0.0, 24.95623], [-0.008975, 0.0, 32.893012], [-0.016155, 0.0, 40.829794], [2.852205, 2.854, 24.95623], [2.845025, 2.854, 32.893012], [2.837845, 2.854, 40.829794], [2.854, 2.854, 0.0], [-0.005385, 0.0, 28.924621], [-0.012565, 0.0, 36.861403], [-0.019745, 0.0, 44.798185], [2.848615, 2.854, 28.924621], [2.841435, 2.854, 36.861403], [2.834255, 2.854, 44.798185], [2.868528, 5.66543, 26.938561], [2.861348, 5.66543, 34.875343], [2.854168, 5.66543, 42.812125], [5.686292, 2.81143, 26.94229], [5.679112, 2.81143, 34.879072], [5.671932, 2.81143, 42.815854], [2.835882, 0.04257, 22.973899], [2.828702, 0.04257, 30.910681], [2.821522, 0.04257, 38.847463], [2.814342, 0.04257, 46.784245], [0.010938, 2.89657, 30.906951], [0.003758, 2.89657, 38.843733], [-0.003422, 2.89657, 46.780515]]}, "structure_after_relaxing_A": {"symbols": ["O", "O", "O", "O", "O", "O", "O", "O", "O", "O", "O", "O", "O", "O", "O", "O", "O", "O", "O", "O", "O", "O", "O", "O", "O", "O", "O", "O", "O", "O", "O", "O", "O", "Hf", "Hf", "Hf", "Hf", "Hf", "Hf", "Hf", "Hf", "Hf", "Hf", "Hf", "Pb", "Pb", "Pb", "Pb", "Pb", "Pb", "Pb", "Pb", "Pb", "Pb", "Pb", "O", "O", "O", "O", "O", "O", "O", "O", "O", "O", "O", "O", "O", "O", "O", "O", "O", "O", "O", "O", "O", "O", "O", "O", "O", "O", "O", "O", "O", "O", "O", "O", "O", "O", "O", "O", "O", "O", "O", "Hf", "Hf", "Hf", "Ti", "Ti", "Ti", "Ti", "Ti", "Ti", "Ti", "Hf", "Hf", "Hf", "Sr", "Sr", "Sr", "Sr", "Sr", "Sr", "Sr", "Sr", "Sr", "Sr", "Sr", "Sr", "Sr"], "cell": [[5.708, 0.0, 0.0], [0.0, 5.708, 0.0], [-0.023335, 0.0, 48.766576]], "positions": [[1.394142, 1.505333, 48.567056], [1.172421, 1.680335, 8.130644], [1.17458, 1.680473, 16.483059], [4.026421, 1.173665, 8.57629], [4.02813, 1.172885, 16.930116], [1.466742, 4.280331, 48.562923], [1.681579, 4.534335, 8.130644], [1.681415, 4.531128, 16.486365], [4.535579, 4.027665, 8.57629], [4.541246, 4.023991, 16.93344], [0.298285, 0.047, 2.099241], [0.316611, 0.039615, 10.441834], [0.318272, 0.047051, 18.788103], [2.558051, 2.923083, 2.042476], [2.537389, 2.893615, 10.441834], [2.54195, 2.881046, 18.802959], [1.138679, 1.721001, 4.346308], [1.172421, 1.680335, 12.753024], [1.191714, 1.661479, 21.144012], [4.00306, 1.153847, 3.94607], [4.026421, 1.173665, 12.307377], [4.003444, 1.144959, 20.705603], [1.711766, 4.567446, 4.353633], [1.681579, 4.534335, 12.753024], [1.698457, 4.543372, 21.121241], [4.557769, 4.011203, 3.938579], [4.535579, 4.027665, 12.307377], [4.56115, 3.998726, 20.669555], [5.401842, 5.67695, 6.257871], [5.391389, 5.668385, 14.618567], [3.15809, 2.816005, 6.245657], [3.170611, 2.814385, 14.618567], [3.154656, 2.824075, 22.981545], [0.006592, -0.010215, 0.0368], [0.0, 0.0, 8.353467], [0.001739, 3.5e-05, 16.702381], [2.854, 2.854, 8.353467], [2.85603, 2.854266, 16.710904], [-0.002565, 0.004675, 4.170909], [0.0, 0.0, 12.530201], [0.005116, -0.00836, 20.871573], [2.855995, 2.854165, 4.135252], [2.854, 2.854, 12.530201], [2.857121, 2.858456, 20.899901], [2.846482, 5.593471, 2.040239], [2.844418, 5.62301, 10.441834], [2.846816, 5.635599, 18.813273], [0.027302, 2.78155, 2.039806], [0.009582, 2.76901, 10.441834], [0.014321, 2.770833, 18.785868], [2.866318, 0.082708, 6.249792], [2.863582, 0.08499, 14.618567], [5.691868, 2.931333, 6.249364], [5.698418, 2.93899, 14.618567], [0.002549, 2.91147, 22.970791], [1.425937, 1.515156, 24.751195], [1.401294, 1.515288, 32.667236], [1.383204, 1.524761, 40.613813], [4.190649, 1.417105, 25.183853], [4.180711, 1.406038, 33.119502], [4.160902, 1.392723, 41.061914], [4.181167, 1.416298, 0.210883], [1.546195, 4.331507, 24.761102], [1.509338, 4.301962, 32.666522], [1.512997, 4.310621, 40.613078], [4.286807, 4.210968, 25.203279], [4.288756, 4.192712, 33.118788], [4.292595, 4.178673, 41.061262], [4.272853, 4.20276, 0.205648], [0.30381, 0.027085, 26.999237], [0.302742, 0.019805, 34.933445], [0.286785, 0.01837, 42.884277], [2.541129, 2.869855, 26.881429], [2.529718, 2.873805, 34.820969], [2.528537, 2.871078, 42.774219], [1.340085, 1.442593, 29.15215], [1.323121, 1.447962, 37.087892], [1.327167, 1.430147, 45.040294], [4.269193, 1.353828, 28.703301], [4.251704, 1.338712, 36.635627], [4.253968, 1.344128, 44.601281], [1.429076, 4.364078, 29.146979], [1.431166, 4.369288, 37.087179], [1.410125, 4.352219, 45.041333], [4.35694, 4.274276, 28.698477], [4.359748, 4.260038, 36.634913], [4.340903, 4.26529, 44.605241], [5.391323, 5.668338, 22.92104], [5.387303, 5.690744, 30.853794], [5.380128, 5.688195, 38.78936], [5.386073, 5.697804, 46.758233], [3.159763, 2.838675, 30.965103], [3.153152, 2.834195, 38.901836], [3.122892, 2.839216, 46.869986], [-0.002071, 0.007875, 24.959349], [-0.008975, 0.0, 32.893012], [-0.017092, -0.001986, 40.837212], [2.857292, 2.87315, 24.954855], [2.845025, 2.854, 32.893012], [2.838362, 2.851982, 40.835421], [2.860017, 2.833552, 0.026054], [-0.007105, 0.005119, 28.925249], [-0.012565, 0.0, 36.861403], [-0.01803, -0.003294, 44.822614], [2.848992, 2.858868, 28.923612], [2.841435, 2.854, 36.861403], [2.830986, 2.848613, 44.817935], [2.864016, 5.680697, 26.941857], [2.861348, 5.66543, 34.875343], [2.854306, 5.663665, 42.829789], [5.687527, 2.82164, 26.941307], [5.679112, 2.81143, 34.879072], [5.669658, 2.809087, 42.833293], [2.846021, 0.099568, 22.996901], [2.828514, 0.040807, 30.909659], [2.821522, 0.04257, 38.847463], [2.819909, 0.015506, 46.81934], [0.011285, 2.89451, 30.906017], [0.003758, 2.89657, 38.843733], [-0.006401, 2.877642, 46.811926]]}}, "run_times": ["r²SCAN relaxation of a strained layer in the DFT code, 4 runs (20 atoms): 52 to 95 s each on 16 vCPUs (AMD EPYC, Intel Xeon).", "r²SCAN bands and permittivity of a strained layer in the DFT code, 2 runs (20 atoms): 149 to 160 s each on 16 vCPUs (Intel Xeon).", "r²SCAN, HSE06, dielectric-dependent hybrid and spin–orbit levels of a strained layer in the DFT code, 2 runs (20 atoms): 146 to 207 s each on 16 vCPUs (AMD EPYC, Intel Xeon).", "r²SCAN relaxation of the superlattice (120 atoms): 369 s on 16 vCPUs (Intel Xeon)."]}